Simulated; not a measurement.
{"formula": "Ag2ZnSiSe4", "space_group": "I-4", "property": "point defect", "of": {"defect": "Al on Zn's site"}, "method": {"name": "DD-RSH-CAM supercell at one k-point, with the atoms held where r²SCAN left them after a search in PBEsol, and corrected for its size", "program": "VASP 6.6.1, with our DFT code for the band gap and the permittivities, and pydefect 0.10.1 for the correction", "known_error": "Seventeen donors' levels were 0.19 eV from measured ones on average, but the six deeper than 0.1 eV were 0.4 off and the worst 1.7."}, "notes": ["Charges from +1 to −1 were calculated, in a supercell of 48 atoms whose images lie 10.9 Å apart. There, at one mean-value k-point, away from Γ, VASP relaxed ten defect structures with PBEsol, and then, with r²SCAN, the best at each charge that the defect held. A relaxation stops, often at its first step in the second functional, once it is predicted to gain under 4 meV more in the first or 8 meV in the second, and that gain is counted. One that runs out of steps may have up to 50 meV left. The size correction (after Kumagai and Oba) uses a static permittivity of 9.5 to 10.0 by axis.", "VASP then ran DD-RSH-CAM on four of the defect's structures and on the perfect cell, with the atoms held. Those are the states that were stable in r²SCAN or might become so, and the hybrid hasn't tested any other charge. The valence-band top is the perfect cell's highest level, moved by r²SCAN's step from its k-point to the true top, and the gap of 2.5 eV is DD-RSH-CAM's by our DFT code. DD-RSH-CAM's share of exact exchange falls from 100% at short range to 14% at long range, which is the inverse of the crystal's electronic permittivity, and is half way between at 0.4 Å.", "Only the nearest neighbours are listed, so longer bonds may be left out.", "A shallow level's depth isn't the hybrid's own, since the model takes its mass and permittivity from the study in r²SCAN.", "The remaining notes are on the crystal's structure and ground state.", "r²SCAN puts Cu's and Ag's filled d levels too high, so such a compound's gap is typically 0.6 to 1.1 eV too narrow, and can close."], "values": {"host_band_gap_eV": 2.47, "stable_charges": [1, 0], "transition_levels": [{"charges": "+1/0", "above_valence_band_eV": 2.44, "below_conduction_band_eV": 0.02, "kind": "shallow donor"}]}, "structure": {"cell": {"a": 5.981, "c": 10.79}, "sites": [["Ag", "2a", 0, 0, 0], ["Ag", "2c", 0, 0.5, 0.25], ["Zn", "2b", 0, 0, 0.5], ["Si", "2d", 0, 0.5, 0.75], ["Se", "8g", 0.2096, 0.2645, 0.6295]], "relaxed_in": "r²SCAN", "starting_structure": "a calculated one, made by putting other elements into a structure from the Materials Project or the Crystallography Open Database and relaxing it with the learned potential PET-OMat"}, "ground_state": {"method": "r²SCAN", "program": "our DFT code", "energy_above_hull_meV_per_atom": 6, "magnetic_order": "none"}, "notes_on_the_results": {"notes": ["As the Fermi level rises through the gap, the defect's charge goes from +1 to 0. (+1/0) is shallow: no deeper state of its electron was found, and a hydrogen-like model with a calculated band mass of 0.15 free-electron masses binds it by roughly 0.022 eV. No negative state was found to be stable in the gap (though the crossing (+1/−1) lies only 0.29 eV inside the conduction band).", "Counting from the valence-band top, the study from r²SCAN's energies, in HSE06's gap of 2.0 eV, has (+1/0) shallow, about 0.022 eV from the conduction-band bottom by a hydrogen-like model.", "At a charge of +1, it has 4 Se at 2.41 Å, where Zn had 4 Se at 2.45 Å.", "These further numbers aren't settled. Another state at a charge of 0 isn't counted, since a carrier has a wide orbital, which in so small a cell gains too much by exchange with itself. If it is counted, then by DD-RSH-CAM's own states, at +1, 0 and −1, (+1/0) lies 0.48 eV inside the conduction band. The energy of so spread an electron depends on the cell. At its one k-point, the perfect crystal's lowest empty level lies 0.96 eV above the conduction-band bottom, and the electron gains up to 0.25 eV by exchange with itself."]}, "run_times": {"this_property": ["Our DFT code, r²SCAN DFPT permittivity and Born charges with their ground state (8 atoms, 128 k-points, further k-points of its own for the field's response): 39 s on 16 vCPUs (AMD EPYC).", "Our DFT code, RPA@r²SCAN dielectric matrix at one q-point with its ground state (8 atoms, 4 k-points, 805 empty bands, 150 eV screening cutoff): 13 s on 16 vCPUs (AMD EPYC).", "Our DFT code, DD-RSH-CAM single point (8 atoms, 75 k-points): 44 s on 16 vCPUs (AMD EPYC).", "Our DFT code, DD-RSH-CAM's screened stand-in single point with band energies (8 atoms, 75 k-points, bands at 2 k-points): 2.0 min on 16 vCPUs (AMD EPYC).", "Our DFT code, r²SCAN single point (8 atoms, 4×4×4 k-mesh): 10 s on 4 vCPUs (AMD EPYC).", "Our DFT code, HSE06 single point with band energies (8 atoms, 75 k-points, bands at 2 k-points): 57 s on 16 vCPUs (AMD EPYC).", "Our DFT code, r²SCAN single point with band energies (8 atoms, 5×5×5 k-mesh, bands at 4 k-points): 11 s on 4 vCPUs (AMD EPYC).", "Our DFT code, r²SCAN DFPT Γ-point phonons, permittivity and Born charges with their ground state (8 atoms, 128 k-points, further k-points of its own for the field's response): 70 s on 16 vCPUs (AMD EPYC).", "pydefect, finite-size charge corrections, 11 runs: 1 to 2 s each on 4 vCPUs (AMD EPYC), summing to 20 s.", "Its runs, timed or not, include those on the perfect crystal, and the semilocal search for the defect's structures."]}}